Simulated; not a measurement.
{"formula": "K2MnGeF6", "space_group": "R-3", "property": "effective masses", "method": {"name": "r²SCAN+U without spin–orbit coupling or phonons, as the bare bands' conductivity masses, averaged over each edge's carriers at 300 K", "program": "The DFT code and BoltzTraP2 26.3.1", "known_error": "We have no test on magnets, whose masses depend strongly on the functional and the U."}, "notes": ["A carrier's mass is the harmonic mean over directions.", "The distance to the next band is the least at one k-point, among the states within 0.1 eV of the edge.", "The moments are held in their order, which a real crystal may have lost at 300 K. Another order, even of nearly the same energy, can halve or double a heavy mass.", "These masses can depend strongly on the U, and with the same U two codes differed by a quarter in one of our tests. Real carriers in such a crystal may hop as small polarons, which are left out.", "The remaining notes are on the crystal's structure and ground state.", "In our tests on five chlorides and bromides, the gap in r²SCAN with a U was up to 1.5 eV too narrow. We have tested no fluoride, whose gap may be several eV too narrow.", "r²SCAN+U can choose the wrong magnetic order, or give one to a crystal that really has none."], "values": {"electron_mass_mₑ": 1.3, "electron_masses_by_direction_mₑ": {"in the ab plane": 1.0, "along c": 3.7}, "electron_density_of_states_mass_mₑ": 1.4, "effective_density_of_conduction_states_at_300_K_per_cm3": 4e+19, "distance_to_the_next_conduction_band_of_its_spin_eV": 0.17, "hole_mass_mₑ": 2.1, "hole_masses_by_direction_mₑ": {"in the ab plane": 1.5, "along c": 11}, "hole_density_of_states_mass_mₑ": 4.5, "effective_density_of_valence_states_at_300_K_per_cm3": 2.4e+20, "distance_to_the_next_valence_band_of_its_spin_eV": 0.4}, "structure": {"cell": {"a": 6.083, "c": 14.558}, "sites": [["K", "6c", 0, 0, 0.2487], ["Mn", "3a", 0, 0, 0], ["Ge", "3b", 0, 0, 0.5], ["F", "18f", 0.0105, 0.4478, 0.7488]], "relaxed_in": "r²SCAN+U (U = 1.7 eV on Mn)", "starting_structure": "a calculated one from the Alexandria database"}, "ground_state": {"method": "r²SCAN+U", "program": "dft", "energy_above_hull_meV_per_atom": 152, "magnetic_order": "antiferromagnetic"}, "notes_on_the_results": {"notes": ["The magnetic cell is twice as large as the crystal's primitive cell. That folds the bands, so the next band can be the same one, brought from another wavevector."]}, "run_times": {"this_property": ["r²SCAN+U single point with band energies, 5 runs (20 atoms, 200 k-points, spin-polarised): from 12 s (bands at 35 k-points) to 1.8 min (bands at 320 k-points) on 16 vCPUs, summing to 4.2 min.", "BoltzTraP2, band interpolation and Boltzmann transport (20 atoms, 8 bands, 509 irreducible k-points): 6 s on 4 vCPUs (AMD EPYC).", "Together these used 68 vCPU-minutes."]}}